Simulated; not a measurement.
{"formula": "Mo2BC", "space_group": "Cmcm", "property": "sound speeds, the Debye temperature, and rough estimates of the thermal conductivity", "method": {"name": "Christoffel's equation for sound, starting from the crystal as relaxed in rVV10", "program": "VASP 6.6.1", "run_in": "rVV10", "by_quantity": ["Debye temperature, longitudinal speed of sound, transverse speed of sound: rVV10, from the elastic constants"], "in_general": "The elastic constants, from strained cells in the ground state's own method, give the speeds and the Debye temperature. Cahill's model gives the conductivity of a glass, and Slack's formula a rough one for the crystal, with no scattering calculated and the anharmonicity guessed from Poisson's ratio. In our test on 51 measured crystals, with r²SCAN's elastic constants, Slack's was typically off by a factor of 2.6, either way. The ground state's own program gives the stresses. Our own scripts fit the elastic constants to them, and apply the published formulas."}, "values": {"longitudinal_sound_speed_of_a_polycrystal_in_km/s": 8.05, "shear_sound_speed_of_a_polycrystal_in_km/s": 4.62, "Debye_mean_of_the_sound_speeds_in_km/s": 5.12, "highest_sound_speed_in_any_direction_in_km/s": 8.52, "lowest_sound_speed_in_any_direction_in_km/s": 4.32, "acoustic_impedance_of_a_polycrystal_in_MRayl": 67.6, "Debye_temperature_from_the_elastic_constants_in_K": 693, "least_lattice_thermal_conductivity_at_300_K_by_Cahill's_model_in_W/(m_K)": 1.47, "lattice_thermal_conductivity_at_300_K_by_Slack's_formula_in_W/(m_K)": null}, "structure": {"cell": {"a": 3.125, "b": 17.6, "c": 3.09}, "sites": [["Mo", "4c", 0, 0.0717, 0.25], ["Mo", "4c", 0, 0.3155, 0.25], ["B", "4c", 0, 0.4723, 0.25], ["C", "4c", 0, 0.1914, 0.25]], "relaxed_in": "rVV10", "starting_structure": "a calculated one from the Materials Project"}, "notes_on_the_results": {"notes": ["Sound, from the elastic constants by VASP's rVV10: in a polycrystal 8.05 km/s lengthwise and 4.62 in shear, from a bulk modulus of 305 GPa, a shear modulus of 179 GPa and a density of 8.39 g/cm³. Its acoustic impedance is 67.6 MRayl.", "The three waves' speeds in km/s are 7.77, 5.40 and 4.52 along a; 7.86, 4.52 and 4.46 along b; 8.01, 5.40 and 4.46 along c. Over all directions they range from 4.32 to 8.52.", "Debye temperature: 693 K, from a mean speed of 5.12 km/s, which is over the single crystal's directions and weights the slowest waves most.", "Cahill's model gives 1.47 W/(m K) at 300 K for the conductivity that its lattice would have as a glass, which is roughly the least that it could have.", "In rVV10 it is a metal, whose electrons carry and scatter heat, so Slack's estimate is left out."]}, "run_times": {"this_calculation": ["The learned potential PET-OMat, finite-difference Hessian to precondition DFT's relaxation, 6 runs (8 atoms): 9 to 10 s each on 4 vCPUs (AMD EPYC), summing to 58 s.", "VASP, rVV10 relaxation in a fixed cell for the elastic constants, 6 runs (8 atoms, 22×22×22 k-mesh): from 2.4 h (5 steps) to 4.0 h (6 steps) on 16 vCPUs, summing to 19 h.", "Together these used 306 vCPU-hours."]}}